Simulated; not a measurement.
{"formula": "Ag2Cr2O7", "space_group": "P-1", "property": "vacancy", "of": {"defect": "Cr vacancy", "site": ["Cr", "2i", 0.3, 0.6559, 0.6852], "charge": 0}, "method": {"name": "r²SCAN supercell, relaxed in a fixed cell", "program": "dft", "known_error": "In 25 pure metals the vacancy's energy was 0.3 eV from the measured one on average and up to 1.1 eV off, and five vacancies other than O's in compounds with a gap were 0.2 to 1.1 eV too low; no alloy or metallic compound was checked, and of magnetic compounds only two oxides, whose O vacancies were 0.3 and 0.9 eV too high."}, "notes": ["It is in a supercell of 110 atoms that repeats every 10.7 Å.", "In the compound the chemical potential of Cr is at most its element's, and wherever it is lower, the vacancy costs less by as much.", "Only the neutral defect was calculated, though in a crystal with a gap a charged one may cost less.", "An element's sites are numbered in the order in which the structure lists them.", "The remaining notes are on the crystal's structure and ground state.", "The gap in r²SCAN is typically 20 to 30% too narrow, by our tests."], "caution": "Some of these results are doubtful; see the notes after them.", "structure": {"cell": {"a": 6.529, "b": 6.843, "c": 7.091, "alpha": 91.83, "beta": 112.16, "gamma": 94.39}, "sites": [["Ag", "2i", 0.2327, 0.1306, 0.4544], ["Ag", "2i", 0.2549, 0.6505, 0.181], ["Cr", "2i", 0.2555, 0.1594, 0.9809], ["Cr", "2i", 0.3, 0.6559, 0.6852], ["O", "2i", 0.0463, 0.6394, 0.6637], ["O", "2i", 0.1278, 0.3508, -0.0031], ["O", "2i", 0.1666, 0.0674, 0.7485], ["O", "2i", 0.231, 0.0016, 0.1398], ["O", "2i", 0.343, 0.7955, 0.5174], ["O", "2i", 0.3882, 0.4424, 0.6659], ["O", "2i", 0.4609, 0.7566, 0.9358]], "relaxed_in": "r²SCAN", "starting_structure": "a measured one from the Crystallography Open Database"}, "values": {"formation_energy_with_its_atom_put_in_its_element_eV": 8.8, "element_as": "antiferromagnetic bcc Cr (space group Im-3m)", "change_of_net_moment_muB": 0.0}, "ground_state": {"method": "r²SCAN", "program": "dft", "energy_above_hull_meV_per_atom": 0, "magnetic_order": "none"}, "notes_on_the_results": {"notes": ["Those differ slightly, which adds to the error of any difference between the runs, and can by itself fail a check.", "Of the sites that DFT relaxed, the cheapest is Cr2. With no atom moved, it would take 17.62 eV in a run without spin, and perhaps far less with spin.", "Relaxing moves the nearest atoms: 4 O by between 1.01 Å inwards and 0.35 Å outwards. That counts only the distance from the site, and the whole move is up to 1.99 Å. The distances that shorten by 0.4 Å or more, to under 3.6 Å, are 2 O–O from 2.69 to 1.32 Å, 1 Ag–O from 3.19 to 2.79 Å, 1 Ag–O from 4.14 to 3.06 Å, 1 Ag–O from 4.87 to 3.14 Å, 1 Cr–O from 4.38 to 3.38 Å, 1 Ag–O from 4.18 to 3.48 Å and 5 more, which may include new bonds.", "The crystal's gap in r²SCAN is 1.46 eV, and the vacancy leaves 2.0 empty states in it, about 0.7 eV above the valence band.", "Many real oxides, nitrides and halides trap a hole on one or two anions beside a cation's vacancy, and a functional without exact exchange tends to spread it. So such a vacancy's empty levels may lie much deeper in the gap, and nothing here shows that it is a shallow acceptor.", "A learned potential (PET-OMat) gave DFT its first guesses. It also pushed the atoms around this vacancy to look for other minima, and the lowest that it reached in that way led DFT to the form that counts. Such a search can miss a still lower one. 16 further starting structures for DFT had a new bond between two of the vacancy's anions, or one anion moved into the empty site. Those gave no clearly lower form. Also relaxed: Cr1 from a pushed guess, 0.19 eV higher (its largest move is O's 1.74 Å and its shortest new contact is O–O at 1.31 Å); Cr1 from a starting structure with an anion in the empty site, 0.26 eV higher (its largest move is O's 1.96 Å and its shortest new contact is O–O at 1.30 Å); Cr2 from a starting structure with bonded anions, 0.26 eV higher (its largest move is O's 1.17 Å and its shortest new contact is O–O at 1.21 Å); Cr2 from a starting structure with bonded anions, 0.36 eV higher; Cr2 from a starting structure with bonded anions, 0.36 eV higher; Cr1 from a starting structure with an anion in the empty site, 0.45 eV higher; Cr2 from a starting structure with an anion in the empty site, 0.54 eV higher; Cr1 from the undistorted crystal, 0.59 eV higher; Cr2 from its first guess, 0.62 eV higher; Cr1 from its first guess, 0.65 eV higher; Cr1 from a starting structure with bonded anions, 2.29 eV higher; Cr2 from a starting structure with an anion in the empty site, 3.36 eV higher."]}, "run_times": {"this_property": ["The learned potential PET-OMat, relaxations of a supercell with a vacancy (109 atoms, 2 defect positions): 7.7 min on 16 vCPUs (AMD EPYC).", "r²SCAN relaxation in a fixed cell, 29 runs (8 k-points): from 56 s (110 atoms, 6 steps) to 16 min (109 atoms, spin-polarised, 19 steps) on 16 vCPUs, summing to 2.1 h.", "r²SCAN single point, 49 runs: from 12 s (22 atoms, 60 k-points) to 4.4 min (109 atoms, 8 k-points, spin-polarised) on 16 vCPUs (AMD EPYC), summing to 1.7 h.", "r²SCAN single point (22 atoms, 40 k-points): 16 s on 4 vCPUs (AMD EPYC).", "r²SCAN single point, 4 runs (109 atoms, 8 k-points, spin-polarised): 11 to 13 min each on 16 vCPUs (AMD EPYC), summing to 47 min.", "Together these used 76 vCPU-hours.", "Its runs, timed or not, include those on the perfect crystal, but not any shared ones behind its element's energy."]}}